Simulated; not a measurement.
{"formula": "VPt2", "space_group": "Immm", "property": "surface energy and work function", "of": {"face": "(0 0 1)", "termination": "Pt, with V at 1.35 Å beneath it as cut"}, "method": {"name": "r²SCAN on a slab", "program": "dft", "known_error": "In our r²SCAN tests on four faces of Fe and Ni, work functions were 0.25 to 1.0 eV too low, and Fe's mean surface energy matched measurement; other magnets' are untested."}, "notes": ["The slab was started in the crystal's magnetic order, and no other was tried at the face.", "The surface stress is rough: in our test on one face of a metal, it went from 0.8 to 1.9 N/m with the mesh and the thickness.", "The moments are sizes, for each element's outermost atoms, however deep those lie. Each is within a sphere whose radius is about 0.4 of its atom's shortest bond, so a change in that bond at the face changes the value by that alone.", "The cut breaks 38.3 Pt–Pt (2.77 to 2.78 Å) and 19.2 V–Pt (2.83 Å) bonds per nm², for the two new faces together.", "The slab is bare and stoichiometric. A learned potential (PET-OMat) chose its cut and starting positions, from which r²SCAN relaxed it. A reconstruction may have been missed, and no other thickness was tried.", "The values leave out spin–orbit coupling."], "caution": "The crystal's structure or ground state is in some doubt; see the notes after the results.", "structure": {"cell": {"a": 2.728, "b": 3.827, "c": 8.36}, "sites": [["V", "2a", 0, 0, 0], ["Pt", "4i", 0, 0, 0.3382]], "relaxed_in": "r²SCAN", "starting_structure": "a measured one from the Crystallography Open Database", "slab": {"atoms": 18, "thickness_A": 12.5, "surface_cell": {"a": 4.71, "b": 4.69, "gamma": 109.0}}}, "values": {"surface_energy_J_per_m2": 2.2, "work_function_eV": 5.1, "tensile_surface_stress_averaged_over_directions_N_per_m": 3.1, "outer_atoms_move_out_from_slab_middle_A": {"Pt": 0.0}, "moment_within_spheres_of_topmost_atoms_μB": {"V": 1.61}, "their_moment_within_spheres_in_the_crystal_μB": {"V": 1.1}}, "ground_state": {"method": "r²SCAN", "program": "dft", "energy_above_hull_meV_per_atom": 0, "magnetic_order": "antiferromagnetic"}, "notes_on_the_results": {"notes": ["The remaining notes are on the crystal's structure and ground state.", "Only some starts reach its moments, and DFT often gives such a metal moments that the real one lacks, so this one's may not be real."]}, "run_times": {"this_property": ["The learned potential PET-OMat, first guess at the structure, which DFT may not use (6 atoms): 11 s on 4 vCPUs (AMD EPYC).", "The learned potential PET-OMat, screening and relaxations of candidate slabs, 3 runs (at most 96 atoms): from 24 s (1 face) to 79 s (13 faces) on 16 vCPUs (AMD EPYC), summing to 2.2 min.", "r²SCAN relaxation in a fixed cell, 3 runs (18 atoms, spin-polarised, cell with vacuum): from 2.4 min to 3.9 min (both of those: 64 k-points, 4 steps) on 16 vCPUs, summing to 9.7 min.", "r²SCAN single point, 6 runs (spin-polarised): from 57 s (6 atoms, 2,160 k-points) to 3.5 min (18 atoms, 144 k-points, cell with vacuum) on 16 vCPUs, summing to 14 min.", "Together these used 6.8 vCPU-hours.", "These runs were for 3 cuts of its faces together."]}}